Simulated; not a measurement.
{"formula": "La4Co2Ni5", "space_group": "P2/m", "property": "Bader charges", "method": {"name": "r²SCAN, with Bader's analysis of the density", "program": "our DFT code", "known_error": "In our tests on over 100 crystals, our DFT code's and VASP's mean charges of an element differed by 0.01 e in the median, and by about 0.3 e at most, in perchlorates, where our DFT code's match a calculation with all the electrons."}, "notes": ["Sites are numbered by element in the order of the structure's list, and are given only where an element's atoms differ by 0.05 e or more.", "A Bader charge is not an oxidation state: in a salt it's usually smaller, and in an alloy it also counts how the atoms share the space.", "Our own script averages the atoms' charges, and gives any maximum of the density on a bond between two like atoms of a non-metal or metalloid to those atoms.", "Electrons between the atoms, as in an electride, count as an atom's unless the density has a maximum there.", "The remaining notes are on the crystal's structure and ground state.", "r²SCAN puts the magnetic metals Cr, Fe and Co too low in energy beside many of their compounds, so one that has been made can seem unstable, most of all where that element is among its competing phases.", "r²SCAN can give a metal moments that are too large, or that the real one lacks, and can choose the wrong order."], "values": {"mean_charges_e": {"La": 1.24, "Co": -0.59, "Ni": -0.76}, "charges_of_unlike_sites_e": {"Ni1": -0.67, "Ni2": -0.78, "Ni3": -0.79}, "mean_basin_volumes_Å3": {"La": 21.8, "Co": 17.3, "Ni": 17.8}}, "structure": {"cell": {"a": 6.545, "b": 4.135, "c": 7.789, "beta": 91.78}, "sites": [["La", "2m", 0.2366, 0, 0.6151], ["La", "2m", 0.262, 0, 0.1145], ["Co", "2n", 0.4147, 0.5, 0.3752], ["Ni", "1b", 0, 0.5, 0], ["Ni", "2n", 0.0489, 0.5, 0.3145], ["Ni", "2n", 0.3358, 0.5, 0.8546]], "relaxed_in": "r²SCAN", "starting_structure": "a calculated one from the Alexandria database"}, "ground_state": {"method": "r²SCAN", "program": "our DFT code", "energy_above_hull_meV_per_atom": 110, "magnetic_order": "antiferromagnetic"}, "run_times": {"this_property": ["Our DFT code, r²SCAN single point with Bader charges (22 atoms, 216 k-points, spin-polarised): 2.6 min on 16 vCPUs (Intel Xeon)."]}}